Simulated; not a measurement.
{"formula": "Ba2ZnSn3", "space_group": "Fmmm", "property": "plasma frequency and Fermi velocity", "method": {"name": "r²SCAN", "program": "The DFT code and BoltzTraP2 26.3.1", "known_error": "In our tests on 28 metals, its plasma frequencies missed the measured ones by 13% in the median and were mostly too high, most of all in the magnets Fe and FeSn, at 1.7 and 2.6 times the measured."}, "notes": ["BoltzTraP2 interpolated the bands from 251 irreducible k-points. The sums over the Fermi surface are at 300 K, without spin–orbit coupling. The plasma frequency is Drude's, unscreened. All electrons are taken to have one mean free path λ, which isn't calculated. Correlations that make electrons heavier are left out."], "values": {"plasma_frequency_eV": 2.97, "rms_fermi_velocity_1e5_m_per_s": 5.04, "resistivity_times_mean_free_path_1e-16_ohm_m2": 31.6, "lowest_plasma_frequency_eV": 1.28, "highest_plasma_frequency_eV": 3.79, "resistivity_times_mean_free_path_along_best_axis_1e-16_ohm_m2": 20.3, "resistivity_times_mean_free_path_along_worst_axis_1e-16_ohm_m2": 111}, "structure": {"cell": {"a": 9.495, "b": 10.308, "c": 16.458}, "sites": [["Ba", "8f", 0.25, 0.25, 0.25], ["Ba", "8h", 0, 0.2378, 0], ["Zn", "8i", 0, 0, 0.3324], ["Sn", "8i", 0, 0, 0.1732], ["Sn", "16n", 0.2348, 0, 0.4131]], "relaxed_in": "r²SCAN", "starting_structure": "a calculated one from the Alexandria database"}, "ground_state": {"method": "r²SCAN", "program": "dft", "energy_above_hull_meV_per_atom": 27, "magnetic_order": "none"}, "notes_on_the_results": {"notes": ["The plasma frequency is 3.79 eV along a, 3.24 along c and 1.28 along b, with a root mean square of 2.97. On their own k-mesh, these sums have 0.45 states per eV and atom at the Fermi level.", "The resistivity times λ is 20.3 × 10⁻¹⁶ Ω m² along a, 27.3 along c and 111 along b, with a harmonic mean of 31.6."]}, "run_times": {"this_property": ["r²SCAN single point with band energies, 5 runs (12 atoms, 128 k-points): from 13 s (bands at 42 k-points) to 33 s (bands at 320 k-points) on 16 vCPUs (AMD EPYC), summing to 1.9 min.", "BoltzTraP2, band interpolation and Boltzmann transport, 3 runs (12 atoms): from 3 s (6 bands, 251 irreducible k-points) to 4 s (6 bands, 102 irreducible k-points) on 4 vCPUs (AMD EPYC), summing to 11 s.", "Together these used 31 vCPU-minutes."]}}